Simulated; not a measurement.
{"formula": "CsTbCdTe3", "space_group": "Cmcm", "property": "large polarons", "method": {"name": "r²SCAN+rVV10, by Fröhlich's model and Feynman's solution of it, from the band masses, the Born charges and the vibrations at Γ, with the response to a field in r²SCAN", "program": "our DFT code", "known_error": "In our tests on six simple semiconductors and halides, the electrons' coupling lay within 20% of the value that follows from measurements in five (listed by Devreese, arXiv:cond-mat/0004497) and was half of it in CuCl (whose measured phonon we took from memory), and holes, edges of d or f bands and compounds of Pb, Bi or Po weren't tested; none of those tests used our PAW files with 4f in the core."}, "notes": ["Spin–orbit coupling is left out. Where an edge is made of the levels of Te, other than s levels, it can change that carrier's mass severalfold, and the other values change with the mass.", "With 4f held in the core, the band edges are those of the other electrons, and the real crystal may have a 4f level between them.", "Masses are in electron masses, at the polar phonons' energy from each band edge, and α is the Fröhlich coupling. The model leaves out short-range forces, which can trap a carrier whatever its α.", "Here k is in the reciprocal vectors of the cell that is given.", "The remaining notes are on the crystal's structure and ground state.", "Tb is calculated as trivalent, with its 4f electrons held in the core, so their moment and levels are left out. Its PAW file is pslibrary's, regenerated with an added f projector that was set by agreement with VASP.", "The gap in r²SCAN+rVV10 is typically 20 to 30% too narrow, by our tests.", "With spin–orbit coupling a gap in r²SCAN+rVV10 is usually too narrow, so it needn't be nearer the real one than the gap without.", "The ground state's values with spin–orbit coupling are our DFT code's without it, plus the changes that VASP finds in r²SCAN, since our DFT code can't add it with our PAW files that hold 4f electrons in the core."], "caution": "The crystal's structure or ground state is in some doubt; see the notes after the results.", "structure": {"cell": {"a": 4.502, "b": 16.719, "c": 11.79}, "sites": [["Cs", "4c", 0, 0.2516, 0.25], ["Tb", "4a", 0, 0, 0], ["Cd", "4c", 0, 0.541, 0.25], ["Te", "4c", 0, 0.9357, 0.25], ["Te", "8f", 0, 0.3748, 0.5459]], "relaxed_in": "r²SCAN+rVV10", "starting_structure": "a measured one from the Crystallography Open Database"}, "values": {"electron_frohlich_coupling": 1.79, "electron_polaron_binding_meV": 29, "electron_polaron_mass_m_e": 0.77, "hole_frohlich_coupling": 1.67, "hole_polaron_binding_meV": 27, "hole_polaron_mass_m_e": 0.62, "mean_longitudinal_polar_phonon_meV": 16}, "ground_state": {"method": "r²SCAN+rVV10", "program": "our DFT code", "energy_above_hull_meV_per_atom": 0, "magnetic_order_without_4f_moments": "none"}, "notes_on_the_results": {"notes": ["ε∞ is 6.11 and ε₀ is 11.8, and 1/ε∞ − 1/ε₀, as a mean over directions, is 0.0777. The longitudinal polar modes that screen most lie between 10 and 21 meV.", "Electrons, at the zone-boundary point k = (0, 1, 0): the conductivity mass is 0.49, and α uses ⟨√m⟩² = 0.62. Summed over the polar modes, α is 1.79, and with a mean phonon of 16 meV the length √(ħ/2mω) is 19.6 Å. The polaron is bound by 29.4 meV, and its mass is 0.77. With the band's anisotropy, the coupling is taken to add to the polaron's mass as α = 2.30 would in a round band. By direction and band, the masses run from about 0.22 to 1.4 or more, so one mass stands for them only roughly.", "Holes, at Γ: the conductivity mass is 0.39, and α uses ⟨√m⟩² = 0.54. Summed over the polar modes, α is 1.67, and with a mean phonon of 16 meV the length √(ħ/2mω) is 21.1 Å. The polaron is bound by 27.2 meV, and its mass is 0.62. With the band's anisotropy, the coupling is taken to add to the polaron's mass as α = 2.34 would in a round band. By direction and band, the masses run from about 0.16 to 1.6 or more, so one mass stands for them only roughly.", "The remaining notes are on the crystal's structure and ground state.", "The ground state's band edges weren't searched for again with spin–orbit coupling, so its gap with that may be too wide."]}, "run_times": {"this_property": ["Our DFT code, r²SCAN+rVV10 finite-difference Γ-point phonons with their ground state (12 atoms, 48 k-points): 6.2 min on 16 vCPUs (AMD EPYC).", "Our DFT code, r²SCAN DFPT permittivity and Born charges with their ground state (12 atoms, 48 k-points, 256-point k-mesh for the field's response in a reduced basis): 5.3 min on 16 vCPUs (AMD EPYC).", "Our DFT code, r²SCAN+rVV10 single point with band energies, 2 runs (12 atoms, 24 k-points, bands at 56 k-points): 12 to 14 s each on 16 vCPUs (AMD EPYC).", "Our DFT code, r²SCAN+rVV10 single point with band energies (12 atoms, 24 k-points, bands at 1 k-point): 14 s on 4 vCPUs (AMD EPYC).", "Together these used 3.2 vCPU-hours."]}}